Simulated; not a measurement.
{"conductor": "Pt2Al3 (space group P-3m1)", "space_group": "P-3m1 (164)", "shape": "a free-standing (01-12) film", "atoms_in_the_bare_cut's_repeat": "Al6Pt4", "nominal_thickness_nm_at_r²SCAN's_lattice": 0.42, "series": ["The (01-12) films of Pt2Al3 (space group P-3m1)"], "about": "The ballistic conductance counts the channels that are open along the current, with the atoms at rest. It's the most that this perfect periodic structure could pass, with ideal contacts, and isn't a resistivity: a real line conducts far less once it's longer than a mean free path, and roughness can scatter its surface's states most.", "method": "Plane-wave PAW DFT in VASP, in r²SCAN, PBEsol, RPBE and PBEsol+SOC, at 450 eV, with the datasets Al and Pt, about 15 Å of vacuum and no dipole correction. The structure is r²SCAN's, and in PBEsol and RPBE it's scaled evenly to that method's own bulk volume, without being relaxed again. PBEsol+SOC adds spin–orbit coupling to PBEsol's converged potential, without further self-consistency. The self-consistent run, which gives the work function, has a Gaussian smearing of 0.06 eV, and k-points that span 60 Å or more. In its fixed potential we took the bands and their slopes at 538 k-points in r²SCAN, on a mesh that is 3 times as fine near the Fermi level. Our own script then continued each level linearly across its cell of that mesh, found the chemical potential at 300 K, and averaged the number of open channels over the electrons' energies. The bulk's values are calculated likewise, along the same direction. The nominal thickness is that of a layer that holds the conductor's atoms at the bulk's mean volume for an atom. The excess energy is at 0 K, over as much of the bulk crystal as its atoms make. 1 fΩ m² is 10⁻¹⁵ Ω m², and one quantum is 77.5 µS.", "structure_found_by": "It's a flat cut through the crystal. It keeps r²SCAN's bulk lattice along its plane, in the shortest repeat. PBEsol relaxed all its atoms, both as cut and from a shaken start with no symmetry. The shaken one ended no lower, to within 5 meV, so r²SCAN then relaxed the other. Longer repeats and other packings weren't searched, so it needn't be the lowest form, and a real film might reconstruct or break up. r²SCAN's relaxation has 0.1 eV of smearing, and k-points that span 40 Å or more. With those it also tried a start with parallel moments and one with mixed signs. No moment of 0.1 μB stayed that lowers the cell by 3 meV, so the final runs start with no spin.", "tests": "Our sums gave free electrons' exact conductance within 1% in one, two and three dimensions, but they can miscount at a node or a small gap, usually upwards, unless the mesh there is very fine. Several metals' bulk conductances are within about 1% of those that a second code, our DFT code, gave by another method, and CoSi's and CuAl2's within 3%. A finer mesh moved most tested bulks' by at most about 1%. In seven films, of Cu, Ru, Mo, NiAl, MoP, CoSi and NbAs, a cutoff of 600 eV, 5 Å more vacuum, denser k-points or a finer mesh for the bands moved r²SCAN's conductance by at most 1.1%, its excess energy by 0.4% and its work function by 0.03 eV (0.7%). ", "lab_check": "The conductance hasn't been checked against measurements. The work functions missed our check, on 24 clean faces of ten elements, in films of 1.5 nm or more, against Derry, Kern and Worth's recommended values (as arXiv:1902.07811 quotes them). On average r²SCAN's were 0.28 eV (5.9%) off, PBEsol's 0.20 eV (4.2%) and RPBE's 0.41 eV (8.7%), mostly too low, where our mark was 5%. Their changes between faces were 38 to 43% off, against a mark of 35%, though about 89% had the right sign.", "results": {"r²SCAN": {"ballistic_conductance_along": {"[2-1-10]": {"in_quanta_of_2e2_over_h_per_nm_of_width": 4.26, "per_area_of_the_cross_section_per_fOhm_m2": 0.781, "the_bulk's_per_fOhm_m2": 0.484, "over_the_bulk's": 1.61, "quanta_with_the_chemical_potential_shifted_by_eV": {"-0.2": 4.71, "-0.1": 4.62, "+0.1": 3.62, "+0.2": 3.17}, "conductivity_over_the_bulk's_if_all_states_had_one_lifetime": 1.17}, "[01-1-1]": {"in_quanta_of_2e2_over_h_per_nm_of_width": 2.63, "per_area_of_the_cross_section_per_fOhm_m2": 0.482, "the_bulk's_per_fOhm_m2": 0.44, "over_the_bulk's": 1.09, "quanta_with_the_chemical_potential_shifted_by_eV": {"-0.2": 2.41, "-0.1": 2.47, "+0.1": 2.97, "+0.2": 2.63}, "conductivity_over_the_bulk's_if_all_states_had_one_lifetime": 0.602}}, "density_of_states_at_the_chemical_potential_per_eV_and_atom_of_the_conductor": 0.414, "the_bulk's_density_of_states": 0.167, "work_function_eV": 4.67, "excess_energy_eV_per_atom": 0.752, "excess_energy_per_nominal_surface_J_m2": 1.6}, "PBEsol": {"lengths_scaled_by": 0.9989, "ballistic_conductance_along": {"[2-1-10]": {"in_quanta_of_2e2_over_h_per_nm_of_width": 4.43, "per_area_of_the_cross_section_per_fOhm_m2": 0.812, "the_bulk's_per_fOhm_m2": 0.485, "over_the_bulk's": 1.67, "quanta_with_the_chemical_potential_shifted_by_eV": {"-0.2": 4.92, "-0.1": 4.92, "+0.1": 3.72, "+0.2": 3.3}, "conductivity_over_the_bulk's_if_all_states_had_one_lifetime": 1.22}, "[01-1-1]": {"in_quanta_of_2e2_over_h_per_nm_of_width": 2.8, "per_area_of_the_cross_section_per_fOhm_m2": 0.514, "the_bulk's_per_fOhm_m2": 0.446, "over_the_bulk's": 1.15, "quanta_with_the_chemical_potential_shifted_by_eV": {"-0.2": 2.63, "-0.1": 2.78, "+0.1": 3.0, "+0.2": 2.59}, "conductivity_over_the_bulk's_if_all_states_had_one_lifetime": 0.631}}, "density_of_states_at_the_chemical_potential_per_eV_and_atom_of_the_conductor": 0.461, "the_bulk's_density_of_states": 0.176, "work_function_eV": 4.67, "excess_energy_eV_per_atom": 0.765, "excess_energy_per_nominal_surface_J_m2": 1.63}, "RPBE": {"lengths_scaled_by": 1.0132, "ballistic_conductance_along": {"[2-1-10]": {"in_quanta_of_2e2_over_h_per_nm_of_width": 4.31, "per_area_of_the_cross_section_per_fOhm_m2": 0.779, "the_bulk's_per_fOhm_m2": 0.474, "over_the_bulk's": 1.64, "quanta_with_the_chemical_potential_shifted_by_eV": {"-0.2": 4.81, "-0.1": 4.86, "+0.1": 3.68, "+0.2": 3.19}, "conductivity_over_the_bulk's_if_all_states_had_one_lifetime": 1.19}, "[01-1-1]": {"in_quanta_of_2e2_over_h_per_nm_of_width": 2.66, "per_area_of_the_cross_section_per_fOhm_m2": 0.482, "the_bulk's_per_fOhm_m2": 0.434, "over_the_bulk's": 1.11, "quanta_with_the_chemical_potential_shifted_by_eV": {"-0.2": 2.52, "-0.1": 2.71, "+0.1": 2.95, "+0.2": 2.6}, "conductivity_over_the_bulk's_if_all_states_had_one_lifetime": 0.601}}, "density_of_states_at_the_chemical_potential_per_eV_and_atom_of_the_conductor": 0.464, "the_bulk's_density_of_states": 0.181, "work_function_eV": 4.47, "excess_energy_eV_per_atom": 0.615, "excess_energy_per_nominal_surface_J_m2": 1.28}, "PBEsol+SOC": {"lengths_scaled_by": 0.9989, "ballistic_conductance_along": {"[2-1-10]": {"in_quanta_of_2e2_over_h_per_nm_of_width": 3.47, "per_area_of_the_cross_section_per_fOhm_m2": 0.637, "the_bulk's_per_fOhm_m2": 0.478, "over_the_bulk's": 1.33, "quanta_with_the_chemical_potential_shifted_by_eV": {"-0.2": 4.12, "-0.1": 4.14, "+0.1": 2.53, "+0.2": 2.3}, "conductivity_over_the_bulk's_if_all_states_had_one_lifetime": 0.824}, "[01-1-1]": {"in_quanta_of_2e2_over_h_per_nm_of_width": 2.27, "per_area_of_the_cross_section_per_fOhm_m2": 0.417, "the_bulk's_per_fOhm_m2": 0.427, "over_the_bulk's": 0.976, "quanta_with_the_chemical_potential_shifted_by_eV": {"-0.2": 2.32, "-0.1": 2.42, "+0.1": 2.43, "+0.2": 2.33}, "conductivity_over_the_bulk's_if_all_states_had_one_lifetime": 0.515}}, "density_of_states_at_the_chemical_potential_per_eV_and_atom_of_the_conductor": 0.433, "the_bulk's_density_of_states": 0.178}}, "agreement_on_the_conductance_per_area": {"[2-1-10]": {"range_across_methods_as_percent_of_their_mean": 23, "it_is": "above the bulk's in every method"}, "[01-1-1]": {"range_across_methods_as_percent_of_their_mean": 21, "it_is": "within 3% of the bulk's in at least one method"}}, "inside_the_film": {"about": "In r²SCAN. The shares of the conductance along [2-1-10] weigh each state by its projections on the atoms' spheres, which favour d orbitals.", "layers": 6, "spacings_of_the_top_layers_in_the_bulk_and_here_A": [[0.083, 0.194], [0.083, 0.275], [1.948, 1.407]], "percent_of_the_conductance_by_layer_from_the_top": [["Al", 4.6], ["AlPt2", 41.2], ["Al", 4.3], ["Al", 4.3], ["AlPt2", 41.2], ["Al", 4.6]]}, "structure_in_r²SCAN": {"repeat_A": [[4.2083, 0.0, 0.0], [0.0, 8.9475, 0.0]], "currents'_directions": {"[2-1-10]": [1.0, 0.0, 0.0], "[01-1-1]": [0.0, 1.0, 0.0]}, "atoms_A": [["Al", 4.208, 2.852, 7.478], ["Pt", 2.104, 7.583, 7.867], ["Al", 4.208, 0.048, 7.57], ["Pt", 2.104, 1.5, 7.579], ["Al", 4.208, 6.297, 7.946], ["Al", 2.104, 5.62, 9.354], ["Pt", 4.208, 1.468, 9.721], ["Al", 2.104, 2.921, 9.73], ["Pt", 4.208, 4.333, 9.433], ["Al", 2.104, 0.117, 9.822]]}, "run_times": ["r²SCAN relaxation of a bulk crystal, in VASP, 2 runs (5 atoms): 61 to 203 s each on 16 vCPUs (AMD EPYC, Intel Xeon).", "r²SCAN bands of a bulk crystal, in VASP (5 atoms): 246 s on 32 vCPUs (AMD EPYC).", "PBEsol relaxation of a bulk crystal, in VASP, 2 runs (5 atoms): 23 to 69 s each on 16 vCPUs (AMD EPYC).", "PBEsol bands of a bulk crystal, in VASP (5 atoms): 150 s on 32 vCPUs (Intel Xeon).", "RPBE relaxation of a bulk crystal, in VASP, 2 runs (5 atoms): 21 to 86 s each on 16 vCPUs (AMD EPYC).", "RPBE bands of a bulk crystal, in VASP (5 atoms): 104 s on 32 vCPUs (AMD EPYC).", "PBEsol bands with spin–orbit coupling of a bulk crystal, in VASP (5 atoms): 819 s on 32 vCPUs (AMD EPYC).", "PBEsol relaxation of a film, in VASP, 2 runs (10 atoms): 335 to 593 s each on 16 vCPUs (AMD EPYC).", "r²SCAN relaxation of a film, in VASP (10 atoms): 573 s on 16 vCPUs (AMD EPYC).", "r²SCAN single point of a film, in VASP, 2 runs (10 atoms): 371 to 412 s each on 16 vCPUs (AMD EPYC).", "r²SCAN bands of a film, in VASP (10 atoms): 5,401 s on 16 vCPUs (AMD EPYC).", "r²SCAN single point of a bulk crystal, in VASP (5 atoms): 388 s on 16 vCPUs (Intel Xeon).", "PBEsol bands of a film, in VASP (10 atoms): 1,776 s on 16 vCPUs (AMD EPYC).", "PBEsol single point of a bulk crystal, in VASP (5 atoms): 263 s on 16 vCPUs (AMD EPYC).", "RPBE bands of a film, in VASP (10 atoms): 1,853 s on 16 vCPUs (Intel Xeon).", "RPBE single point of a bulk crystal, in VASP (5 atoms): 156 s on 16 vCPUs (AMD EPYC).", "PBEsol bands with spin–orbit coupling of a film, in VASP (10 atoms): 6,128 s on 16 vCPUs (AMD EPYC)."]}